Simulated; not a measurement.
{"formula": "ScZr2Au6", "space_group": "C2/m", "property": "plasma frequency and Fermi velocity", "method": {"name": "r²SCAN", "program": "The DFT code and BoltzTraP2 26.3.1", "known_error": "In our tests on 28 metals, its plasma frequencies missed the measured ones by 13% in the median and were mostly too high, most of all in the magnets Fe and FeSn, at 1.7 and 2.6 times the measured."}, "notes": ["BoltzTraP2 interpolated the bands from 412 irreducible k-points. The sums over the Fermi surface are at 300 K, without spin–orbit coupling. The plasma frequency is Drude's, unscreened. All electrons are taken to have one mean free path λ, which isn't calculated. Correlations that make electrons heavier are left out."], "values": {"plasma_frequency_eV": 3.29, "rms_fermi_velocity_1e5_m_per_s": 4.65, "resistivity_times_mean_free_path_1e-16_ohm_m2": 22.6, "lowest_plasma_frequency_eV": 3.0, "highest_plasma_frequency_eV": 3.79, "resistivity_times_mean_free_path_along_best_axis_1e-16_ohm_m2": 16.3, "resistivity_times_mean_free_path_along_worst_axis_1e-16_ohm_m2": 28.2}, "structure": {"cell": {"a": 5.006, "b": 15.526, "c": 5.009, "beta": 119.64}, "sites": [["Sc", "2a", 0, 0, 0], ["Zr", "4h", 0, 0.1642, 0.5], ["Au", "4i", 0.3311, 0, 0.6685], ["Au", "8j", 0.1693, 0.3353, 0.8353]], "relaxed_in": "r²SCAN", "starting_structure": "a calculated one from the Alexandria database"}, "ground_state": {"method": "r²SCAN", "program": "dft", "energy_above_hull_meV_per_atom": 47, "magnetic_order": "none"}, "notes_on_the_results": {"notes": ["The plasma frequency is 3.79 eV at 5° from a, 3.04 along b and 3.00 at 5° from the normal to the ab plane, with a root mean square of 3.29. On their own k-mesh, these sums have 0.36 states per eV and atom at the Fermi level.", "The resistivity times λ is 16.3 × 10⁻¹⁶ Ω m² at 5° from a, 27.6 along b and 28.2 at 5° from the normal to the ab plane, with a harmonic mean of 22.6."]}, "run_times": {"this_property": ["r²SCAN single point with band energies, 3 runs (9 atoms, 320 k-points): from 13 s (bands at 160 k-points) to 21 s (bands at 320 k-points) on 16 vCPUs (AMD EPYC), summing to 52 s.", "BoltzTraP2, band interpolation and Boltzmann transport, 2 runs (9 atoms, 4 bands): 4 s (160 irreducible k-points) and 5 s (412 irreducible k-points) on 4 vCPUs (AMD EPYC).", "Together these used 14 vCPU-minutes."]}}